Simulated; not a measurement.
{"formula": "Rb2TiBr5", "space_group": "Pmmm", "property": "relaxed structure and formation energy", "method": {"name": "r²SCAN+U+rVV10 (U = 1.4 eV on Ti)", "program": "dft", "known_error": "On oxides and halides with a U in our tests, it missed measured formation enthalpies by 0.03 eV per atom and volumes by 2% on average. Its competing phases and elements may have used any of our builds. Put on one zero, their energies agreed within 0.13 meV per atom in nine of ten, but about one magnetic run in fifty ended in another state."}, "notes": ["A learned potential took the relaxation's first steps, and DFT finished it. No distortion of lower symmetry was looked for, except any that an order of spins or orbitals brings, so the crystal may be unstable against one.", "The hull is built from a list of measured and predicted phases of these elements, in the same method. Most of those were relaxed by a learned potential and then loosely by DFT, which in a few left the potential's cell as it was.", "The energies of the metals with a U, and of O₂, F₂ and Cl₂, each have a shift that is fitted to measured formation enthalpies.", "A label such as Rb1 counts that element's sites, in the structure's order.", "The formation energy is relative to bcc Rb, Ti's fitted energy and solid Br₂.", "Our list of phases has no other structure of this formula, so none was compared.", "Its gap is called direct or indirect in the zone of the magnetic cell, which is twice as large as the crystal's primitive cell and folds its bands.", "In our tests on five chlorides and bromides, the gap in r²SCAN with a U was up to 1.5 eV too narrow.", "r²SCAN+U+rVV10 can choose the wrong magnetic order, or give one to a crystal that really has none.", "A U can give moments to a compound with one d electron that really has none, as it does the metal SrVO₃, and VO₂, whose ions really pair.", "With a U, an order of the d orbitals can distort a crystal far more than it really does."], "caution": "Some of these results are doubtful; see the notes after them.", "structure": {"cell": {"a": 5.166, "b": 7.384, "c": 7.449}, "sites": [["Rb", "1a", 0, 0, 0], ["Rb", "1g", 0, 0.5, 0.5], ["Ti", "1d", 0.5, 0, 0.5], ["Br", "1c", 0, 0, 0.5], ["Br", "4v", 0.5, 0.2449, 0.254]], "relaxed_in": "r²SCAN+U+rVV10 (U = 1.4 eV on Ti)", "before_relaxation": {"source": "a calculated one, made by putting other elements into a structure from the Materials Project or the Crystallography Open Database and relaxing it with the learned potential PET-OMat", "space_group": "P4/mmm", "cell": {"a": 7.685, "c": 5.189}, "sites": [["Rb", "2e", 0, 0.5, 0.5], ["Ti", "1a", 0, 0, 0], ["Br", "1b", 0, 0, 0.5], ["Br", "4j", 0.2382, 0.2382, 0]]}}, "values": {"formation_energy_eV_per_atom": -1.718, "energy_above_hull_meV_per_atom": 34, "band_gap_eV": 1.77, "gap_is_direct": true, "least_direct_gap_eV": 1.77, "density_g_per_cm3": 3.61, "volume_Å3_per_atom": 35.52, "magnetic_order": "antiferromagnetic", "kind_of_order_is_decided_in_this_method": true, "net_moment_μB_per_formula_unit": 0.0, "dimensions_of_bonding": 3, "is_polar": false, "nearest_neighbours_Å": {"Ti–Br": 2.57, "Rb–Br": 3.68}, "neighbours": {"Rb1": "10 Br (8 at 3.68 and 2 at 3.72 Å)", "Rb2": "10 Br (8 at 3.68 and 2 at 3.69 Å)", "Ti": "6 Br (4 at 2.57 and 2 at 2.58 Å) [TiBr₆ octahedron]", "Br1": "2 Ti at 2.58 Å (180° apart) and 4 Rb (2 at 3.69 and 2 at 3.72 Å)", "Br2": "1 Ti at 2.57 Å and 4 Rb at 3.68 Å"}, "lowest_mixture_of_other_formulas": [{"formula": "Rb3Ti2Br9", "space_group": "Cmc2_1", "share_of_atoms": 0.875, "formation_energy_eV_per_atom": -1.718, "structure_is_by_analogy": true}, {"formula": "RbBr", "space_group": "Pm-3m", "share_of_atoms": 0.125, "formation_energy_eV_per_atom": -1.985, "structure_is_from": "the Materials Project"}], "energy_above_that_mixture_meV_per_atom": 34}, "notes_on_the_results": {"notes": ["The crystal's structure is within 0.1 Å of space group P4/mmm.", "The crystal's relaxation began in space group P4/mmm with 8 atoms in the primitive cell, and didn't keep that symmetry.", "Through its 6 Br, Ti shares corners with 2 Ti (Ti–Br–Ti 180°). That count leaves out Rb.", "The RbBr in the mixture lies 3 meV per atom below its usual form, which is in space group Fm-3m (COD 9009737).", "Occupations of the d shells' natural orbitals, out of 1 for each spin, with U = 1.4 eV on Ti: Ti, majority 0.99, 0.32, 0.23, 0.11 × 2 and minority 0.26, 0.20, 0.10, 0.09, 0.07.", "The electrons with a U may settle in several states, and this is the lowest that a search found in this cell. The orbitals with a U have less symmetry than the starting structure, and the atoms were free to follow."]}, "run_times": {"relaxation_and_ground_state": ["The learned potential PET-MAD, first guess at the structure, which DFT may not use (8 atoms): 10 s on 4 vCPUs (Intel Xeon).", "r²SCAN+U+rVV10 single point (8 atoms, 45 k-points, spin-polarised): 44 s on 4 vCPUs (Intel Xeon).", "r²SCAN+U+rVV10 search for the lowest filling of the orbitals, 3 runs (spin-polarised, light settings): from 72 s (16 atoms, 4 k-points) to 3.1 min (8 atoms, 8 k-points) on 4 vCPUs (Intel Xeon), summing to 5.9 min.", "r²SCAN+U+rVV10 single point, 20 runs: from 13 s (8 atoms, 24 k-points, light settings) to 35 s (16 atoms, 16 k-points, spin-polarised, light settings) on 4 vCPUs (Intel Xeon), summing to 7.5 min.", "r²SCAN+U+rVV10 relaxation, 5 runs (spin-polarised): from 6 s (8 atoms, 45 k-points, 2 steps) to 31 s (8 atoms, 128 k-points, 4 steps) on 16 vCPUs (Intel Xeon), summing to 99 s.", "r²SCAN+U+rVV10 single point with band energies, 3 runs (16 atoms, 4×4×4 k-mesh, spin-polarised): from 14 s (bands at 48 k-points) to 25 s (bands at 29 k-points) on 16 vCPUs, summing to 55 s.", "Together these used 98 vCPU-minutes."]}}